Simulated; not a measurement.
{"property": "binding of a point defect to a dislocation", "host": "GaN", "host_structure": "wurtzite", "dislocation": "threading screw (c-type) dislocation", "burgers_vector": "[0001], 5.18 Å long", "line": "[0001]", "form": "a bonding that the learned potential proposed", "defect": "Ti in place of Ga", "series": ["Substitutes for Ga, and its vacancy, at the threading screw (c-type) dislocation in GaN, by defect", "Ti in place of Ga at the dislocations of GaN, by dislocation"], "definition": "The defect's energy in the perfect crystal less that at its best place found at the core, each over the same cell without it, so that a positive value means attraction. The defect is defined by the atoms added and removed, and may take any shape. The main value has the Fermi level at the middle of each method's own gap, and on each side the charge that HSE06 makes stable there, among those found. The cores' own bands keep their filling.", "cell": "A periodic cell of 672 atoms, 10.4 Å long along the line, has two straight dislocations of opposite sign. Each lies 18 Å from the nearest other, and the cell was strained to cancel its mean stress, except along the line. One dislocation takes the defect.", "method": "Plane-wave PAW DFT in our DFT code, at 0 K, with no vibrations or spin–orbit coupling. Every run has a cutoff of 330 eV (the middle of its fade, and below the program's default for many elements) and Gaussian smearing of 0.01 eV. r²SCAN relaxed the structures, at its own lattice. The values in HSE06 and a dielectric-dependent r²SCAN hybrid (18.4% exact exchange, which is 1/ε∞ in r²SCAN) are single points on those. Each supercell's energy follows our DFT code's search for lower electronic states, magnetic ones included. The reference is a perfect supercell of 672 atoms with the same length along the line. Forces are under 0.02 eV/Å, at the k-point (¼, ¼, ¼). Charged cells have Kumagai and Oba's correction, with r²SCAN's static permittivity (a mean of 9.9), and the two cells are aligned by the potential at the atoms farthest from the cores. A charge counts only where our own test finds its carriers bound to the defect, and not spread through the cell or along a core. A carrier that only a hybrid's own relaxation would trap is missed.", "search": "At the core the learned potential PET-MAD made 62 relaxations, from unlike sites and from random leaps. At each charge of the main search another learned potential relaxed 42 starts. DFT relaxed 13 structures: the lowest of those and some sites picked for their strain or bonding, and at other charges its own lowest. The perfect crystal was searched likewise, with 3 in DFT.", "known_errors": "This kind of calculation missed its small check against measurements. In Si, r²SCAN binds neutral O 44% and neutral B 90% more strongly than measured, and neutral Au 53% more weakly, though measurements average over sites. A weaker check of sites, mostly against images of nitride alloys, passed with 9 of 10: in eight cases in GaN, AlN and diamond (four from one experiment) r²SCAN puts the solute on the observed side of the core, as its size alone would, and in GaN it picks the dislocation that gathers more Al, but not the one that gathers more Mg. Binding energies in other hosts, and the charge levels, are unchecked. In 15 repeats, a cell with 1.8 times the atoms changed r²SCAN's binding by 0.025 eV (3%) on average, and by up to 0.08 eV (20%) for a charged dopant in GaAs. In 5, a longer line changed it by 0.016 eV (1%) on average. In 29 random cases, two searches from different seeds, one twice as wide and neither with exchanges of atoms, gave main values within 0.05 eV in 25. For a vacancy and an interstitial in SiC they differed by 0.6 and 0.7 eV (19 and 66%). In 6 cases the energy at some charge differed by over 0.1 eV, so the other charges and the levels are less sure. On 67 bindings in 14 semiconductors, r²SCAN in VASP differed by 0.024 eV (2%) on average, and at most by 0.18 eV (43%), for Cu in InP. That leaves out five in which VASP ended in another spin state, and those in which it gave no value. In 58 tests of r²SCAN, PBEsol and RPBE on small cells, these settings gave forces within 0.5% of those at 600 eV with the default cores.", "charge": {"at_the_core": 1, "in_the_perfect_crystal": 1}, "binding_energy_eV": {"r²SCAN": 0.95, "HSE06": 0.96, "dielectric-dependent r²SCAN hybrid": 1.0}, "agreement": "All find attraction. They span 0.05 eV, or 5% of their mean size.", "by_charge": {"+1": {"r²SCAN at the core": "4 N at 1.78–2.01 Å, 0.0 μB", "r²SCAN in the perfect crystal": "4 N at 1.93 Å, 0.0 μB", "binding_eV": {"r²SCAN": 0.95, "HSE06": 0.96}}, "0": {"r²SCAN at the core": "4 N at 1.79–2.03 Å, 1.0 μB", "r²SCAN in the perfect crystal": "4 N at 1.98–2.05 Å, 1.0 μB, and metastable, as freeing carriers to a band gains 0.29 eV"}, "−1": {"r²SCAN at the core": "4 N at 1.79–2.04 Å, 0.0 μB", "r²SCAN in the perfect crystal": "leaves electrons in a band"}}, "charge_levels": {"about": "Transitions between the charges that count, in eV above the perfect crystal's valence edge, so with no shallow, hydrogen-like ones. HSE06 has only the charges that r²SCAN makes stable in or near its gap, at the core or in the crystal. The core's are given only within the window in which the clean core stays neutral, as judged by the clean array's bands and by opening a bond to trap two carriers, with like trials of one.", "r²SCAN": {"crystal's_gap": 2.37, "in_the_perfect_crystal": "none found", "window": [1.02, 2.25], "at_the_core": {"+1/0": 2.19}, "binding_eV_with_the_Fermi_level_at_the_window's_ends": [0.95, 1.01]}, "HSE06": {"crystal's_gap": 3.21, "in_the_perfect_crystal": {"+1/0": 2.94}, "window": [1.36, 3.07], "at_the_core": {"+1/0": 2.79, "0/−1": 2.88}, "binding_eV_with_the_Fermi_level_at_the_window's_ends": [0.96, 1.3]}}, "by_place": {"about": "r²SCAN's binding at each unlike place that it relaxed, with the charge 0 there and in the perfect crystal. It leaves out 3 where the defect didn't hold that charge or the other dislocation changed, which may be lower.", "columns": ["x from the core's middle (Å)", "y", "the clean site's volume (% over the crystal's)", "nearest atoms", "binding (eV)"], "rows": [[1.9, 0.2, -2.9, "4 N at 1.79–2.03 Å", 1.42], [1.8, 2.0, 2.4, "4 N at 1.97–2.13 Å", 1.31], [-1.3, 2.1, -1.7, "4 N at 1.96–2.16 Å", 1.26], [-1.4, -3.4, -0.1, "4 N at 1.93–2.09 Å", 0.77]]}, "structures_in_r²SCAN": {"about": "Of the main states. Atoms are given in Å from the guest, with z along the line, and at the core y normal to {1-100}. The crystal's nearest neighbours are 1.95 Å apart. A Löwdin charge depends on its basis, and suits only a comparison of the two places.", "clean_core": {"period_ang": 5.18, "in_5.18_ang_of_line": {"rings_of_3_4_5_or_7_atoms": {"4": 2, "7": 12}, "atoms_without_their_four_usual_neighbours": {"Ga bonded to 1 Ga and 3 N": 2, "N bonded to 3 Ga and 1 N": 2}}, "shortest_and_longest_bonds_ang": {"Ga–N": [1.88, 2.18], "Ga–Ga": [2.25, 2.25], "N–N": [1.48, 1.48]}, "least_and_greatest_bond_angle_deg": [73, 135]}, "at_the_core": {"ang_from_the_core's_middle": 1.9, "clean_site's_Voronoi_volume_percent_over_the_crystal's": -2.9, "clean_site's_neighbours": {"N": 4}, "electron's_potential_energy_at_the_clean_site_over_the_far_atoms'_eV": -0.23, "nearest_atoms": "4 N at 1.78–2.01 Å", "ang_off_its_site": 0.13, "host_atoms_that_moved_over_0.3_bonds": 0, "Lowdin_charge_e": 1.18, "moment_added_to_the_cell_muB": 0.0, "charge_correction_eV": 0.06, "atoms": ["Ti 0.00 0.00 0.00", "N 0.15 1.77 -0.14", "N -0.03 0.02 1.96", "N 1.61 -0.87 -0.78", "N -1.83 -0.65 -0.52", "Ga -1.63 -1.14 1.57", "Ga 0.02 1.72 -2.08", "Ga 1.57 -0.94 2.44", "N 0.01 -0.06 -3.16", "Ga 3.18 0.00 0.05", "Ga 1.61 2.74 0.57", "Ga 1.60 -2.77 -0.47", "N -3.13 -0.07 -0.85", "Ga -1.60 -2.66 -1.06", "Ga 1.62 -0.98 -2.75", "N -1.41 -2.90 0.88", "N 1.65 -2.71 1.48"]}, "in_the_perfect_crystal": {"nearest_atoms": "4 N at 1.93 Å", "ang_off_its_site": 0.01, "host_atoms_that_moved_over_0.3_bonds": 0, "Lowdin_charge_e": 1.34, "moment_added_to_the_cell_muB": 0.0, "charge_correction_eV": 0.06, "atoms": ["Ti 0.00 0.00 0.00", "N -1.58 -0.91 -0.61", "N 0.00 1.83 -0.61", "N 1.58 -0.91 -0.61", "N 0.00 0.00 1.93", "Ga 1.60 -0.93 -2.60", "Ga -1.60 -0.93 -2.60", "Ga 0.00 1.85 -2.60", "N 0.00 0.00 -3.20", "Ga 1.62 -0.93 2.62", "Ga -1.62 -0.93 2.62", "Ga 0.00 1.87 2.62", "Ga 3.22 0.01 0.03", "Ga 1.60 -2.79 0.03", "Ga 1.62 2.78 0.03", "Ga -1.60 -2.79 0.03", "Ga -3.22 0.01 0.03", "Ga -1.62 2.78 0.03"]}}, "run_times": ["r²SCAN relaxation of the host alone in the dipole's cell, with a search for lower electronic states, in our DFT code (672 atoms): 733 s on 32 vCPUs (AMD EPYC).", "a search of a defect's sites and shapes, with the learned potential PET-MAD, 2 runs (672 atoms): 160 to 341 s each on 16 vCPUs (Intel Xeon).", "r²SCAN relaxation of the defect in the dipole's cell, with a search for lower electronic states, in our DFT code, 13 runs (672 atoms): 1,500 to 8,367 s each on 32 vCPUs (AMD EPYC, Intel Xeon).", "relaxations with a learned potential, and not DFT, 6 runs (672 atoms): 6 to 15 s each on one shared H100.", "r²SCAN relaxation of the host after the guest has left, in the dipole's cell, with a search for lower electronic states, in our DFT code (672 atoms): 42 s on one H100.", "HSE06 single point of the defect in the dipole's cell, with a search for lower electronic states, in our DFT code, 3 runs (672 atoms): 111 to 117 s each on one H100.", "HSE06 single point of the host alone in the dipole's cell, with a search for lower electronic states, in our DFT code (672 atoms): 83 s on one H200.", "r²SCAN relaxation of carriers that the clean core traps, in the dipole's cell, with a search for lower electronic states, in our DFT code, 8 runs (672 atoms): 875 to 9,835 s each on 32 vCPUs (AMD EPYC, AMD EPYC 9755, Intel Xeon).", "HSE06 single point of carriers that the clean core traps, in the dipole's cell, with a search for lower electronic states, in our DFT code (672 atoms): 83 s on one H200.", "HSE06 single point of carriers that the clean core traps, in the dipole's cell, with a search for lower electronic states, in our DFT code, which lacked memory, which ended unfinished, 2 runs: 1,740 to 2,451 s each on 60 vCPUs (AMD EPYC).", "HSE06 single point of carriers that the clean core traps, in the dipole's cell, with a search for lower electronic states, in our DFT code, 2 runs (672 atoms): 4,085 to 4,305 s each on 32 vCPUs (Intel Xeon).", "dielectric-dependent r²SCAN hybrid single point of the defect in the dipole's cell, with a search for lower electronic states, in our DFT code (672 atoms): 138 s on one H100.", "dielectric-dependent r²SCAN hybrid single point of the host alone in the dipole's cell, with a search for lower electronic states, in our DFT code (672 atoms): 111 s on one H100.", "r²SCAN relaxation of the host alone in the perfect supercell, with a search for lower electronic states, in our DFT code (672 atoms): 531 s on 32 vCPUs (AMD EPYC).", "r²SCAN relaxation of the defect in the perfect supercell, with a search for lower electronic states, in our DFT code, 3 runs (672 atoms): 808 to 5,393 s each on 32 vCPUs (AMD EPYC, Intel Xeon).", "HSE06 single point of the defect in the perfect supercell, with a search for lower electronic states, in our DFT code, 2 runs (672 atoms): 92 to 226 s each on one H100.", "HSE06 single point of the host alone in the perfect supercell, with a search for lower electronic states, in our DFT code (672 atoms): 81 s on one H100.", "dielectric-dependent r²SCAN hybrid single point of the defect in the perfect supercell, with a search for lower electronic states, in our DFT code (672 atoms): 109 s on one H100.", "dielectric-dependent r²SCAN hybrid single point of the host alone in the perfect supercell, with a search for lower electronic states, in our DFT code (672 atoms): 99 s on one H200."]}